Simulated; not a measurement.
{"formula": "CaYIn4", "space_group": "Pmmm", "property": "optical response and colour of a metal", "method": {"name": "r²SCAN", "program": "dft", "known_error": "In our tests on 21 metals, its reflectance near 633 nm missed the measured one by 4 percentage points in the median, but by 19 to 28 in copper, TiN and AuAl₂, and in an earlier test by 38 in VN."}, "notes": ["The spectrum is that of independent particles, without local fields or spin–orbit coupling. The free electrons' damping isn't calculated, but taken as 0.1 eV. The transitions between bands are smeared by 0.1 eV, and their lifetimes, which would smooth peaks and dips, are left out.", "A reflectance is a flat surface's at normal incidence, and the colour is that of its mirror reflection in daylight. They and ε are means over polarisations. The film is free-standing and has that mean ε, and the sunlight is AM1.5G. The sphere is far smaller than the wavelength, and a value for a range is a mean over photon energy. The dip is the lowest clear local minimum from 390 to 750 nm, and its place is only rough.", "The lowest plasmon is taken as the first energy at which ε₁ rises through zero with an ε₂ under 2, or under 5 if that zero is sharp. The strongest peak of energy loss can lie far higher. Over 8 eV ε₁ often grazes zero, so the plasmon can be many eV wide, and another zero could have counted. Its energy hasn't been tested against measurement."], "structure": {"cell": {"a": 3.629, "b": 4.943, "c": 8.652}, "sites": [["Ca", "1a", 0, 0, 0], ["Y", "1g", 0, 0.5, 0.5], ["In", "2s", 0.5, 0, 0.3358], ["In", "2t", 0.5, 0.5, 0.1684]], "relaxed_in": "r²SCAN", "starting_structure": "a calculated one from the Alexandria database"}, "values": {"unscreened_plasma_energy_of_free_electrons_eV": 4.72, "least_unscreened_plasma_energy_over_polarisations_eV": 4.28, "polarisation_of_plasmon_and_onset": "along a", "lowest_plasmon_eV": 12.21, "interband_onset_eV": null, "reflectance_percent": {"450 nm": 59, "550 nm": 62, "633 nm": 63, "650 nm": 62}, "permittivity_at_633_nm": {"ε1": -6.0, "ε2": 28}, "dip_in_reflectance": {"wavelength_nm": 400, "reflectance_percent": 56}, "interband_ε2": {"0.5 eV": 74, "0.75 eV": 43, "1 eV": 25, "1.25 eV": 23, "1.5 eV": 22, "2 eV": 27, "3 eV": 13, "5 eV": 4.9}, "plasmonic_quality_−ε1/ε2_at_633_nm": 0.21, "colour_CIELAB": {"L*": 83, "a*": 0, "b*": 3, "C*": 3}, "sunlight_absorbed_by_an_opaque_piece_percent": 37, "daylight_through_a_10_nm_film_percent": 20, "width_of_hyperbolic_range_eV": 0.0, "absorption_of_a_small_sphere_in_water_um2_per_um3": {"400 to 700 nm": 14, "700 to 1350 nm": 5.4}, "mean_interband_ε2_from_800_to_2500_nm": 34}, "ground_state": {"method": "r²SCAN", "program": "dft", "energy_above_hull_meV_per_atom": 78, "magnetic_order": "none"}, "notes_on_the_results": {"notes": ["The free electrons' plasma energy is 4.72 eV (5.4 along a, 4.5 along b and 4.3 along c). The plasmon is given for light polarised along a, where the crystal conducts best. That polarisation's ε₁ first rises through zero at 1.39 eV, but with an ε₂ of 15 that is too damped to count as a plasmon. The lowest zero that is sharp, or has little loss, is the plasmon at 12.21 eV.", "Up to 8 eV, the mean ε₂ of the transitions between bands has a local peak of 30 at 1.8 eV. For light polarised along a, the ε₂ of the transitions between bands is already over 1 at 0.3 eV, the lowest energy that is looked at, so no onset is given. A clear window, in which it stays under 1 just above the plasmon, is looked for only where the plasmon lies under 5 eV.", "At 633 nm, depending on the polarisation, it reflects 66% along a, 62% along b and 61% along c, a contrast of 5 points.", "The absorption of a small sphere of it in water has no strong, clear peak between 0.5 and 5 eV, but rises to 88 μm² per μm³ by 5 eV. The sphere's plasmon needs ε₁ near −3.5 and a small ε₂.", "From 1.40 eV to 1.85 eV, ε₁ is negative for one polarisation and positive for another. But to count as hyperbolic it has to be larger in size than ε₂ in both, and no such range is 0.05 eV wide. Within that stretch it comes nearest at 1.79 eV, where ε is 4.9 + 35i along a, −1.6 + 28i along b and −3.8 + 28i along c.", "The remaining notes are on the crystal's structure and ground state.", "The crystal's relaxation began in space group P2/m with 6 atoms in the primitive cell, and ended within 0.03 Å of the higher symmetry of space group Pmmm."]}, "run_times": {"this_property": ["r²SCAN single point with independent-particle optics (6 atoms, 392 k-points, 196-point k-mesh for the optics, 92 bands, k·p interpolation between the k-points): 68 s on 4 vCPUs (AMD EPYC)."]}}